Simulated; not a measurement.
{"property": "core-level binding energies and their shifts (XPS)", "surface": "AlN(10-10), with one NH₂ on each top Al and one H on each top N", "species": "What this step leaves on the surface.", "step": "Co-reactant's ligand exchange, on AlN(10-10), with one NH₂ on each top Al and one H on each top N: first AlMe₂(OiPr) monomer binds at N–H and loses Me as CH₄; and in this step N₂H₄ replaces the grafted group's Me with NHNH₂, releasing CH₄", "equation": "N–AlMe(OiPr)* + N₂H₄ → N–Al(OiPr)(NHNH₂)* + CH₄", "notation": "A star marks what is bound to the surface. The atoms before a grafted atom count the surface's hydrogens that its ligands have taken, and it may be bonded to more. Me is methyl and OiPr is isopropoxo.", "molecules": ["AlMe₂(OiPr), isopropoxodimethylaluminium (DMAI)", "N₂H₄, hydrazine", "CH₄, methane"], "structure_from": "r²SCAN+rVV10 in our DFT code relaxed it, after a search with a learned potential. In that functional the step's energy is -1.17 eV, where a negative one is downhill. That doesn't show that the step occurs, and the product may have lower forms.", "series": ["Core levels after a step on several surfaces: first AlMe₂(OiPr) monomer binds at X–H and loses Me as CH₄; and in this step N₂H₄ replaces the grafted group's Me with NHNH₂, releasing CH₄, changing the surface", "Core levels after a step on AlN(10-10), with one NH₂ on each top Al and one H on each top N: first a precursor of Al binds at N–H and loses Me as CH₄; and in this step N₂H₄ replaces the grafted group's Me with NHNH₂, releasing CH₄, changing the rest of the precursor", "Core levels after a step on AlN(10-10), with one NH₂ on each top Al and one H on each top N: first AlMe₂(OiPr) monomer binds at N–H and loses Me as CH₄; and in this step HY replaces the grafted group's Me with Y, releasing CH₄, changing the molecule HY"], "slab": "The slab was cut from the bulk crystal, with 4 bilayers and the same ending on its back. That and the lowest 2 bilayers are held. The best arrangements from annealing with the learned potential PET-MAD-S were at most 0.01 eV lower in DFT. Here its cell has 49 Al, 62 N, 45 H, 3 C and O in all, on 0.93 nm², which makes 1.08 of the added species per nm².", "definition": "A binding energy is the energy that takes one electron out of that atom's core shell, with the other electrons relaxed and the nuclei held, as in the main line of an X-ray photoelectron spectrum (XPS). It counts from the clean face's vacuum level, with the substrate's own lines held where they are on the clean face, as spectra are aligned in practice. A measured spectrum counts from the sample's Fermi level, and so lies several eV lower, so it's the distances between the lines here, the substrate's included, that compare with one. A shift is this line less the other, so that a positive one is a higher binding energy. Its initial-state part is the change in the depth of the shell's Kohn–Sham level without a hole, and its final-state part is the rest, which is negative where the hole is better screened. Satellites, multiplets and vibrations are left out.", "method": "Plane-wave PAW DFT in VASP 6.6.1, in r²SCAN, HSE06 and PBEsol, all on that one structure, with a cutoff of 450 eV, real-space projectors, Gaussian smearing of 0.05 eV, the Γ point, and the Coulomb kernel cut off across the vacuum. The PAW files are Al_GW, N_GW, H, C and O. Each energy is the difference of two self-consistent total energies, with and without the hole (ΔSCF). The hole is spherical and has no spin, and the rest of the core is frozen. The runs have no spin. The electron leaves the slab. Our own classical correction turns the thin slab, with a hole in every cell, into a thick solid with one hole. It treats the hole as a charge in a layered dielectric (after Komsa and Pasquarello, Phys. Rev. Lett. 110, 095505, 2013), whose permittivity is the slab's own answer to a field in r²SCAN. With a hole the bands' fillings are held, with few or no empty bands, so VASP's warnings of too few bands and of their order are expected. The energy is minimised until a step gains under 3 meV, or for at most 16 steps (twice, if those still gain over 30), in PBEsol from the ground state's orbitals, and then in each other functional from the last one's. That aims at the state which grows out of the ground state, though where the hole pulls an empty level down, electrons can drift into it. Charges are Bader's, from critic2, and count the hole's own. They're only a rough guide to a shift, since a hole makes its atom's basin swell, and the border between two atoms of one element moves easily. So a species' gain of Bader electrons overstates what the hole draws from the slab, most of all where its atom is bonded to the surface. A bond here is a distance within about 0.4 Å of the sum of two covalent radii. For H that is 0.3 Å, so a line's fragment may be named without an H that bridges to the surface.", "scale": "The calculation gives only differences, so each functional is made to match one measured line of each element, which no shift depends on: Al 2p3/2 at 72.7 eV from the Fermi level in aluminium (as given by Preobrajenski et al., 2021), with HSE06 made to match r²SCAN on AlCl3 gas instead; O 1s at 539.9 eV in H2O gas (as given by Ozaki et al., 2016); N 1s at 405.52 eV in NH3 gas (as given by Jana and Herbert, 2023); C 1s at 290.84 eV in CH4 gas (as given by Wang and Chong, 2025). ", "known_errors": "Our lab check was on OH, water and small molecules on oxides, half of them on TiO₂. r²SCAN missed 14 measured shifts between two lines of one element in one sample by 0.30 eV on average, or 11% of their mean size (HSE06 by 0.31 eV and PBEsol by 0.29 eV), and by 1.1 at most, and had the right sign in 14 of the 14 of 0.2 eV or more. It missed 4 distances between lines of unlike elements by 0.34 eV on average, or 0.16% (HSE06 by 0.26 eV and PBEsol by 0.53 eV), and by 0.5 at most. That met our own marks. It had no case like this one, with such a species on this sort of substrate, so these values' errors may be larger. The scale of Al is set in a metallic crystal, and carries over to other materials less well. On such scales r²SCAN's binding energies of gases were off from measurements by -0.1 to +0.1 eV for Sn, -1.2 to -0.3 eV for Ti, -1.1 to -0.3 eV for Cr, +0.3 to +0.4 eV for Fe and +0.2 to +0.9 eV for Co (at most 0.3%), and no other element was tested. A distance between such a line and another element's has that error too, and shifts between like compounds should be surer. On the molecules by which we chose the PAW files, r²SCAN's shifts differed on average from those of all-electron PySCF, whose whole core relaxes, by 0.15 eV for Al (6%; 6 molecules; 0.09 eV in the final-state part alone), 0.03 eV for O (2%; 8 molecules; 0.05 eV in the final-state part alone), 0.04 eV for N (1%; 8 molecules; 0.02 eV in the final-state part alone) and 0.05 eV for C (1%; 10 molecules; 0.03 eV in the final-state part alone). In tests on a few insulators and semiconductors, a line moved by 0.03 eV on average and 0.16 at most with the holes twice as far apart, at the same coverage (21 holes, in PBEsol); by 0.03 eV on average and 0.10 at most with a thicker slab (9 holes, in PBEsol); by 0.01 eV on average and 0.08 at most with a finer k-mesh (15 holes, in PBEsol); by 0.03 eV on average and 0.13 at most with a cutoff of 600 eV and exact projectors (9 holes, in r²SCAN). Between our thin slabs of one compound, the distance of the substrate's own lines from each other varies by up to about 0.4 eV (0.7 in SrTiO₃). No shift of a surface species from a free molecule was checked against measurements, and such a one also has the error of the face's vacuum level. The lines are for this coverage, and include the field of the species in the other cells. In three PBEsol tests outside metals, a quarter of the coverage moved a line by 0.14 to 0.37 eV, or 14 to 27% of the species' change to the vacuum level. A line also depends on its structure: bonds 0.02 Å shorter moved one molecule's Hf 4f by 0.22 eV.", "substrate": {"about": "Its own lines are of a hole on one atom near the clean slab's middle, which is only 6 Å under its outermost atoms, moved by their initial-state shifts to the mean of that element's atoms there.", "binding_energy_eV": {"Al 2p3/2": {"r²SCAN": 77.44, "HSE06": 77.36, "PBEsol": 77.21}, "N 1s": {"r²SCAN": 400.87, "HSE06": 400.94, "PBEsol": 400.94}}, "electronic_permittivity_in_the_slab's_middle_in_r²SCAN": 4.1, "change_of_the_vacuum_level_from_the_clean_face's_in_r²SCAN_eV": -0.34}, "lines": [{"line": "Al 2p3/2", "atom": "Al1", "which_is": "Al in C3H10AlN2O, bonded to O and N, and to 3 N of the surface", "atoms_like_it_with_itself": 1, "bond_lengths_ang": {"O": [1.79], "N": [1.87], "surface N": [1.94, 2.07, 2.15]}, "height_over_the_clean_face's_outermost_heavy_atom_ang": 0.1, "binding_energy_eV": {"r²SCAN": 77.67, "HSE06": 77.61, "PBEsol": 77.43}, "shifts": [{"from": "the substrate's own line", "eV": {"r²SCAN": 0.23, "HSE06": 0.24, "PBEsol": 0.22}, "initial-state_part_in_r²SCAN_eV": -0.17, "final-state_part_in_r²SCAN_eV": 0.4}, {"from": "free AlMe2(OiPr)'s Al bonded to O and 2 C", "eV": {"r²SCAN": -1.77, "HSE06": -1.82, "PBEsol": -1.94}, "initial-state_part_in_r²SCAN_eV": -0.36, "final-state_part_in_r²SCAN_eV": -1.41}], "in_r²SCAN": {"bader_charge_without_and_with_the_hole_e": [2.45, 2.77], "species'_gain_of_bader_electrons_with_the_hole": 0.42, "correction_for_the_hole's_images_already_included_eV": 4.01}}, {"line": "O 1s", "atom": "O2", "which_is": "O in C3H10AlN2O, bonded to C and Al", "atoms_like_it_with_itself": 1, "bond_lengths_ang": {"C": [1.41], "Al": [1.79]}, "hydrogen_bonds": ["accepted from N, 2.16 Å from the H", "accepted from N, 1.96 Å from the H"], "height_over_the_clean_face's_outermost_heavy_atom_ang": 0.8, "binding_energy_eV": {"r²SCAN": 535.18, "HSE06": 535.13, "PBEsol": 535.26}, "shifts": [{"from": "free AlMe2(OiPr)'s O bonded to C and Al", "eV": {"r²SCAN": -1.62, "HSE06": -1.62, "PBEsol": -1.66}, "initial-state_part_in_r²SCAN_eV": -0.46, "final-state_part_in_r²SCAN_eV": -1.16}], "in_r²SCAN": {"bader_charge_without_and_with_the_hole_e": [-1.37, -0.79], "species'_gain_of_bader_electrons_with_the_hole": 0.14, "correction_for_the_hole's_images_already_included_eV": 4.18}}, {"line": "N 1s", "atom": "N3", "which_is": "N in C3H10AlN2O, bonded to H, N and Al", "atoms_like_it_with_itself": 1, "bond_lengths_ang": {"H": [1.02], "N": [1.44], "Al": [1.87]}, "hydrogen_bonds": ["accepted from N, 2.31 Å from the H"], "height_over_the_clean_face's_outermost_heavy_atom_ang": 1.2, "binding_energy_eV": {"r²SCAN": 402.75, "HSE06": 402.78, "PBEsol": 402.83}, "shifts": [{"from": "the substrate's own line", "eV": {"r²SCAN": 1.89, "HSE06": 1.84, "PBEsol": 1.88}, "initial-state_part_in_r²SCAN_eV": 0.85, "final-state_part_in_r²SCAN_eV": 1.04}, {"from": "free N2H4's N bonded to 2 H and N", "eV": {"r²SCAN": -3.2, "HSE06": -3.21, "PBEsol": -3.18}, "initial-state_part_in_r²SCAN_eV": -0.98, "final-state_part_in_r²SCAN_eV": -2.22}], "in_r²SCAN": {"bader_charge_without_and_with_the_hole_e": [-1.09, -0.98], "species'_gain_of_bader_electrons_with_the_hole": 0.16, "correction_for_the_hole's_images_already_included_eV": 4.19}}, {"line": "C 1s", "atom": "C4", "which_is": "C in C3H10AlN2O, bonded to H, O and 2 C", "atoms_like_it_with_itself": 1, "bond_lengths_ang": {"H": [1.11], "O": [1.41], "C": [1.53, 1.53]}, "height_over_the_clean_face's_outermost_heavy_atom_ang": 2.2, "binding_energy_eV": {"r²SCAN": 290.9, "HSE06": 290.95, "PBEsol": 290.88}, "shifts": [{"from": "free AlMe2(OiPr)'s C bonded to H, O and 2 C", "eV": {"r²SCAN": -0.99, "HSE06": -0.99, "PBEsol": -1.06}, "initial-state_part_in_r²SCAN_eV": 0.07, "final-state_part_in_r²SCAN_eV": -1.06}], "in_r²SCAN": {"bader_charge_without_and_with_the_hole_e": [0.62, -0.52], "species'_gain_of_bader_electrons_with_the_hole": 0.11, "correction_for_the_hole's_images_already_included_eV": 4.36}}, {"line": "N 1s", "atom": "N5", "which_is": "N in C3H10AlN2O, bonded to 2 H and N", "atoms_like_it_with_itself": 1, "bond_lengths_ang": {"H": [1.02, 1.02], "N": [1.44]}, "hydrogen_bonds": ["accepted from N, 2.11 Å from the H", "accepted from N, 2.26 Å from the H"], "height_over_the_clean_face's_outermost_heavy_atom_ang": 2.1, "binding_energy_eV": {"r²SCAN": 404.4, "HSE06": 404.44, "PBEsol": 404.41}, "shifts": [{"from": "the substrate's own line", "eV": {"r²SCAN": 3.54, "HSE06": 3.5, "PBEsol": 3.47}, "initial-state_part_in_r²SCAN_eV": 1.96, "final-state_part_in_r²SCAN_eV": 1.58}, {"from": "free N2H4's N bonded to 2 H and N", "eV": {"r²SCAN": -1.56, "HSE06": -1.55, "PBEsol": -1.6}, "initial-state_part_in_r²SCAN_eV": 0.13, "final-state_part_in_r²SCAN_eV": -1.69}], "in_r²SCAN": {"bader_charge_without_and_with_the_hole_e": [-0.79, -0.93], "species'_gain_of_bader_electrons_with_the_hole": 0.15, "correction_for_the_hole's_images_already_included_eV": 4.3}}, {"line": "C 1s", "atom": "C6", "which_is": "C in C3H10AlN2O, bonded to 3 H and C", "atoms_like_it_with_itself": 2, "bond_lengths_ang": {"H": [1.09, 1.09, 1.09], "C": [1.53]}, "height_over_the_clean_face's_outermost_heavy_atom_ang": 2.3, "binding_energy_eV": {"r²SCAN": 289.33, "HSE06": 289.36, "PBEsol": 289.28}, "shifts": [{"from": "free AlMe2(OiPr)'s C bonded to 3 H and C", "eV": {"r²SCAN": -0.97, "HSE06": -0.94, "PBEsol": -1.05}, "initial-state_part_in_r²SCAN_eV": 0.13, "final-state_part_in_r²SCAN_eV": -1.1}], "in_r²SCAN": {"bader_charge_without_and_with_the_hole_e": [-0.01, -1.11], "species'_gain_of_bader_electrons_with_the_hole": 0.09, "range_of_the_like_atoms'_initial-state_shifts_from_this_one_eV": [0.0, 0.07], "correction_for_the_hole's_images_already_included_eV": 4.38}}, {"line": "N 1s", "atom": "N7", "which_is": "surface N bonded to 2 H and Al, and to Al of the species", "atoms_like_it_with_itself": 2, "bond_lengths_ang": {"H": [1.02, 1.02], "Al": [1.88], "species Al": [2.07]}, "hydrogen_bonds": ["donated to N, 2.11 Å from the H", "donated to N, 2.29 Å from the H"], "height_over_the_clean_face's_outermost_heavy_atom_ang": 0.0, "binding_energy_eV": {"r²SCAN": 402.27, "HSE06": 402.32, "PBEsol": 402.23}, "shifts": [{"from": "the substrate's own line", "eV": {"r²SCAN": 1.4, "HSE06": 1.38, "PBEsol": 1.28}, "initial-state_part_in_r²SCAN_eV": 0.45, "final-state_part_in_r²SCAN_eV": 0.95}], "in_r²SCAN": {"bader_charge_without_and_with_the_hole_e": [-1.69, -1.49], "correction_for_the_hole's_images_already_included_eV": 3.96}}, {"line": "N 1s", "atom": "N8", "which_is": "surface N bonded to 3 Al, and to Al of the species", "atoms_like_it_with_itself": 1, "bond_lengths_ang": {"Al": [1.85, 1.85, 1.87], "species Al": [1.94]}, "height_over_the_clean_face's_outermost_heavy_atom_ang": -1.8, "binding_energy_eV": {"r²SCAN": 400.62, "HSE06": 400.7, "PBEsol": 400.72}, "shifts": [{"from": "the substrate's own line", "eV": {"r²SCAN": -0.24, "HSE06": -0.24, "PBEsol": -0.22}, "initial-state_part_in_r²SCAN_eV": -0.41, "final-state_part_in_r²SCAN_eV": 0.17}], "in_r²SCAN": {"bader_charge_without_and_with_the_hole_e": [-2.39, -1.76], "correction_for_the_hole's_images_already_included_eV": 3.8}}], "agreement_of_the_functionals": {"shifts_whose_sign_they_agree_on": 11, "shifts_whose_sign_they_disagree_on": 0, "their_mean_span": "0.07 eV, or 4% of the shifts' mean size"}, "clean_face's_top_atoms'_binding_energies_in_r²SCAN_eV": ["N bonded to 2 H and Al, 0.0 Å deep: 401.86", "Al bonded to 4 N, 1.7 Å deep: 77.46", "N bonded to H and 3 Al, 1.8 Å deep: 401.85", "N bonded to 4 Al, 2.7 Å deep: 400.91", "Al bonded to 4 N, 2.7 Å deep: 77.59"], "structure": {"about": "In Å, with z along the outward normal. The atoms with lines are numbered, and the rest of the species and the slab's nearest atoms follow.", "cell_ang": [[10.556, 0.0, 0.0], [-4.685, 8.773, 0.0], [0.0, 0.0, 28.0]], "atoms": ["Al1 0.00 0.00 0.00", "O2 1.43 0.82 0.71", "N3 -1.34 -0.71 1.10", "C4 1.86 0.72 2.05", "N5 -1.12 -1.85 1.96", "C6 3.18 1.47 2.21", "N7 -1.08 1.77 -0.15", "N8 0.04 -0.19 -1.93", "C 0.83 1.27 3.02", "H 1.18 1.19 4.05", "H -0.12 0.74 2.93", "H 0.64 2.33 2.80", "H 2.03 -0.34 2.30", "H 3.91 1.13 1.48", "H 3.03 2.54 2.05", "H 3.59 1.32 3.21", "H -1.84 0.01 1.62", "H -2.02 -2.20 2.28", "H -0.60 -1.58 2.79", "H -2.01 1.64 0.25", "H -0.57 2.46 0.39", "Al -1.58 -0.40 -2.81", "Al 1.11 1.04 -2.82", "Al 0.91 -1.85 -1.94", "Al -1.37 2.44 -1.89", "H 1.47 2.75 0.36", "H -3.40 0.03 0.37", "H 3.33 -0.64 0.51", "H -1.26 -3.44 0.59", "N 0.99 -1.91 -0.07", "H 2.60 1.44 -0.99", "H -4.56 1.18 0.58", "H 0.42 -2.56 0.47", "H 4.90 -0.78 0.17", "H 1.93 -1.94 0.32", "H -2.34 -4.58 0.14", "H -2.75 -1.43 -0.98", "N 3.97 -1.03 -0.16", "N -3.91 0.78 -0.08", "H 1.39 4.39 0.59", "N 1.33 3.65 -0.09", "N 0.25 2.71 -2.80", "N 2.79 1.22 -1.98"]}, "run_times": ["the ground state of a slab in VASP, in PBEsol and then r²SCAN and then HSE06, with its answer to a field (160 atoms): 866 s on 16 vCPUs (AMD EPYC).", "a core hole of a slab in VASP, in PBEsol and then r²SCAN and then HSE06, 8 runs (160 atoms): 510 to 2,068 s each on 16 vCPUs (AMD EPYC, Intel Xeon)."]}